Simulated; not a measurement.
{"formula": "Ra(OH)2·H2O", "space_group": "P2_1/m", "property": "spin–orbit splittings at the band edges", "method": {"name": "r²SCAN with spin–orbit coupling", "program": "dft", "known_error": "In our tests on 11 semiconductors with no atom heavier than tellurium, r²SCAN's split-off energies were typically 5% under the measured ones (in Carrier and Wei, arXiv:cond-mat/0403409), while its gaps are usually too narrow, and its spin splittings have had only one test against measurement (Sakano et al., arXiv:1205.3005)."}, "notes": ["The bands, and so the gap, were made self-consistent with spin–orbit coupling, with no atom moved.", "The crystal has an inversion, which with time reversal keeps every level twofold, so no band's spins are split.", "Coordinates of k are in the reciprocal axes of the conventional cell.", "The remaining notes are on the crystal's structure and ground state.", "Nearly all the compounds of Ra from which the hull is built are copies of like elements' compounds, so a missing competing phase is likelier than usual.", "The gap in r²SCAN is typically 20 to 30% too narrow, by our tests."], "structure": {"cell": {"a": 6.388, "b": 4.291, "c": 7.304, "beta": 114.41}, "sites": [["Ra", "2e", 0.1312, 0.25, 0.2877], ["O", "2e", 0.2108, 0.25, 0.7252], ["O", "2e", 0.6209, 0.25, 0.3732], ["O", "2e", 0.7861, 0.25, 0.9122], ["H", "2e", 0.2627, 0.25, 0.8695], ["H", "2e", 0.6234, 0.25, 0.8786], ["H", "4f", 0.3294, 0.5635, 0.682]], "relaxed_in": "r²SCAN", "starting_structure": "a guess, made by putting other elements into another crystal's structure, with its cell estimated from like compounds, by learned potentials and a fit to DFT's volumes"}, "values": {"r²SCAN_gap_without_the_coupling_eV": 4.56, "r²SCAN_gap_with_the_coupling_eV": 4.51, "valence_top_at": "near k = (0, 0.44, 0.5)", "conduction_bottom_at": "Γ", "valence_spin_splitting_meV": 0, "valence_spin_splitting_coefficient_α_eV_Å": 0, "conduction_spin_splitting_meV": 0, "conduction_spin_splitting_coefficient_α_eV_Å": 0}, "ground_state": {"method": "r²SCAN", "program": "dft", "energy_above_hull_meV_per_atom": 0, "magnetic_order": "none"}, "notes_on_the_results": {"notes": ["Without the coupling, neither edge is a threefold level that lies clear of the other bands, so no split-off energy is given."]}, "run_times": {"this_property": ["r²SCAN+SOC single point with band energies (16 atoms, 48 k-points, with a search for the band edges over many further k-points): 2.9 min on 16 vCPUs (Intel Xeon)."]}}